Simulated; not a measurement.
{"material": "amorphous SiO₂/largely crystalline HfO₂ with an oxide layer of 50% Tb and 50% Ti", "family": "dipole layers between amorphous silica and largely crystalline hafnia", "design": {"dopant": "Tb", "codopant": "Ti", "share": 50}, "added_cations_1e14_per_cm2": {"Tb": 3.63, "Ti": 3.63}, "method": "Learned potentials made this structure. NEP89 quenched the two films, and PET-MAD relaxed them, and then, with every mass set to 25 u, melted the middle of the stack at 5000 K, held it at 3200 K for 4.5 ps, cooled it to 1400 K in 9 ps and then to 100 K, and relaxed it. r²SCAN in our DFT code at 500 eV (PAW, Γ point, dipole correction) then relaxed it for up to 12 steps, towards 0.12 eV/Å. Atoms tagged 0 stayed where the potentials put them, and those tagged 2 moved as one body. The undoped stacks' and crystalline oxides' values were calculated beforehand in our DFT code, with the same PAW files. A threshold shift is the vacuum step of a blank, which is the same stack with a layer of HfO₂, less this stack's. The learned potential is poor for open 4f shells, so it melted Y in place of Tb, and only the DFT relaxation tells the two apart. There Tb is trivalent, with its 4f electrons held in the core, so their levels are left out of the gap.", "check_against_measurements": "This method missed its check: for six elements, differences between mean shifts were 0.32 V off, where 0.25 was allowed and predicting no change gives 0.44. That supports a large change's direction, and not its size. The other quantities are unchecked. No measured shift was compared for Tb. Measured with Ti alone, in other stacks: about +0.25 V for 1 nm of its oxide (Maeng et al., Applied Physics Letters 96, 082905, 2010).", "limits": "There is no silicon channel, gate metal or fixed charge, and the layer was put at the interface by hand. The potentials have no explicit long-range electrostatics. PET-MAD's energies favour large dipoles more than r²SCAN's do, so it probably exaggerates differences between layers. The slab's free faces can set its gap. The melt's height is fixed by an assumed volume for each oxide, which the added thickness mostly repeats.", "note": "This is one small glass. Its step scatters from glass to glass by 0.6 to 1.2 V, depending on the layer, so only the mean of many is a prediction. A state's shares are as our DFT code divides it among the atoms, and another division would give other shares.", "caution": "Some of these results are doubtful; see the notes after them.", "zero_of_the_shifts": "The blank only adds HfO₂ to HfO₂, which should shift nothing, yet its vacuum step lies 0.26 ± 0.05 V from that of the stack with no layer, for an unknown cause. So the zero of these shifts is unsure by about that much, and those from the blank were mostly more negative than the measured ones. This layer's mean shift is negative from the blank and positive from the stack with no layer, so the calculation doesn't show which way it moves a threshold.", "threshold_shift_of_all_cells_V": {"mean": -0.234, "standard_error": 0.068, "cells": 128, "mean_from_the_stack_with_no_layer": 0.031}, "r2SCAN": {"vacuum_step_hafnia_less_silica_eV": 0.274, "slab_gap_eV": 2.196, "highest_filled_state_shares": {"O": 0.96, "Si": 0.0, "Hf": 0.04, "Tb": 0.0, "Ti": 0.0}, "lowest_empty_state_shares": {"O": 0.2, "Si": 0.01, "Hf": 0.01, "Tb": 0.01, "Ti": 0.77}, "threshold_shift_V": -1.951, "largest_force_left_eV_per_angstrom": 0.103, "dopants": {"Tb": {"effective_coordination_number": 5.33, "oxygen_bond_angstrom": 2.28, "share_of_its_oxygens_on_Si": 0.57, "share_of_its_oxygens_on_Hf": 0.52}, "Ti": {"effective_coordination_number": 4.38, "oxygen_bond_angstrom": 1.864, "share_of_its_oxygens_on_Si": 0.2, "share_of_its_oxygens_on_Hf": 0.6}}, "Si_O_Si_bridges": 40, "oxygens_on_one_Si": 16, "O_O_bonds": 0}, "structure_from_the_learned_potentials": {"cell_angstrom": [10.5, 10.5, 29.0], "elements": "O O O O Si O O Si Si Si O O Si O O O O Si Si O O O O O Si Si O Si O O O O O Si Si Si O Si Si Si Si O O O O O O Si O O O O O O O O O O Si Si Si O O Si O O Si O O O Si O O O Hf O O Hf O O O Hf O O Hf O Hf Hf O O O O Hf Hf Hf O O O Hf Hf O O O O O O O Hf Hf Hf Hf O O Hf Hf O O O O Hf O O Hf Hf O Hf O Hf O O O Hf O O O O O O Hf O O O O O O O Tb Ti O Ti O O O O Tb Tb O O O Tb O O Ti O O Ti", "tags": "0100101111100111011011101001101010000000011100100110101000010000011011102121121212222122211211122112222222111111122211111211211212121212222212111111111111111111111111", "positions_angstrom": [[6.782, 2.084, 7.478], [8.382, 8.874, 10.606], [2.41, 1.189, 8.276], [6.141, 0.869, 5.238], [3.785, 6.68, 12.902], [6.708, 7.78, 6.507], [5.359, 8.872, 9.988], [1.464, 1.669, 12.156], [10.156, 5.05, 9.805], [9.219, 10.016, 11.38], [2.186, 0.51, 13.032], [4.824, 8.987, 5.359], [7.979, 6.825, 6.925], [8.289, 0.041, 12.626], [4.611, 6.288, 9.674], [0.896, 4.936, 10.888], [10.348, 5.186, 8.16], [2.391, 0.428, 9.69], [8.395, 7.444, 9.85], [9.706, 1.882, 7.881], [1.334, 1.218, 10.596], [7.312, 7.873, 13.972], [9.607, 6.535, 10.351], [5.014, 4.557, 7.675], [5.202, 10.331, 10.684], [10.426, 5.354, 6.545], [1.465, 5.712, 6.093], [8.3, 9.114, 17.274], [2.101, 9.374, 9.332], [2.702, 5.34, 8.371], [9.098, 3.885, 10.122], [10.083, 3.88, 5.988], [0.07, 2.134, 12.756], [9.359, 0.531, 8.715], [7.016, 2.098, 5.865], [4.957, 0.007, 5.967], [5.346, 5.989, 5.417], [6.513, 0.741, 8.335], [1.21, 9.049, 7.999], [5.143, 7.518, 6.026], [9.977, 2.309, 6.334], [6.991, 6.811, 10.375], [1.694, 7.742, 15.366], [2.25, 7.176, 12.664], [9.336, 6.486, 6.049], [7.905, 10.429, 8.354], [3.745, 0.47, 10.542], [2.366, 6.455, 7.244], [0.948, 1.643, 5.999], [2.463, 2.956, 12.174], [6.146, 0.915, 9.911], [7.331, 5.355, 7.114], [4.928, 7.394, 12.024], [8.602, 1.874, 5.525], [4.1, 3.8, 10.195], [1.222, 7.476, 7.789], [6.362, 3.542, 5.465], [3.753, 7.246, 6.89], [2.174, 0.802, 6.679], [5.474, 7.335, 10.492], [5.979, 4.816, 6.395], [10.334, 9.829, 8.274], [5.356, 10.391, 7.564], [4.13, 4.898, 8.992], [1.809, 9.721, 6.651], [3.75, 5.11, 12.561], [3.83, 3.676, 11.8], [3.577, 0.885, 5.859], [9.264, 0.812, 10.341], [5.462, 10.206, 12.281], [3.29, 7.993, 15.474], [8.545, 7.534, 8.245], [7.735, 5.591, 21.935], [6.154, 3.848, 19.849], [2.483, 6.71, 22.232], [1.524, 9.813, 18.77], [6.357, 10.478, 14.726], [9.485, 1.458, 22.233], [0.109, 9.49, 11.862], [7.733, 8.117, 21.743], [7.172, 5.539, 17.685], [4.233, 4.126, 23.332], [4.225, 2.87, 21.749], [5.984, 8.083, 23.695], [2.483, 1.461, 22.233], [9.448, 1.439, 20.033], [5.986, 6.709, 22.227], [4.233, 9.376, 23.33], [2.486, 5.276, 23.762], [7.399, 2.392, 17.448], [0.004, 4.898, 17.294], [0.73, 8.116, 21.746], [7.63, 1.54, 15.651], [0.138, 6.632, 16.101], [2.791, 8.326, 18.706], [5.987, 5.275, 23.755], [0.732, 2.867, 21.75], [2.293, 4.385, 19.576], [1.119, 3.277, 16.052], [5.985, 1.459, 22.232], [9.484, 2.831, 23.703], [2.481, 8.083, 23.701], [5.984, 0.023, 23.758], [2.485, 0.025, 23.759], [4.233, 0.344, 21.939], [7.733, 2.867, 21.747], [2.332, 6.962, 20.082], [3.86, 3.275, 19.741], [7.491, 5.439, 19.688], [0.855, 5.745, 19.326], [7.574, 2.206, 19.532], [8.257, 9.626, 18.815], [9.376, 2.787, 15.787], [0.734, 9.372, 23.33], [7.734, 9.371, 23.328], [9.485, 0.022, 23.76], [4.408, 2.656, 17.965], [2.597, 1.692, 20.096], [7.522, 2.725, 13.866], [0.655, 5.609, 12.806], [0.87, 2.105, 17.658], [7.735, 0.342, 21.941], [0.855, 1.088, 19.289], [6.413, 9.068, 19.539], [9.483, 8.08, 23.698], [8.606, 4.154, 17.088], [3.924, 7.685, 16.906], [7.736, 4.125, 23.328], [6.277, 7.029, 20.015], [9.483, 5.274, 23.757], [2.646, 4.361, 16.733], [0.735, 4.124, 23.334], [8.492, 10.378, 16.258], [5.983, 2.834, 23.7], [8.763, 3.91, 19.064], [0.735, 0.34, 21.94], [0.736, 5.589, 21.941], [2.483, 2.834, 23.705], [9.486, 6.708, 22.228], [4.225, 8.119, 21.745], [9.243, 4.951, 12.753], [4.233, 5.593, 21.94], [9.464, 6.25, 20.033], [0.912, 4.902, 14.65], [6.767, 8.448, 17.341], [2.795, 2.267, 15.325], [6.065, 6.702, 16.175], [6.902, 9.555, 13.375], [5.504, 2.233, 15.313], [5.998, 3.719, 14.051], [10.148, 7.154, 13.786], [4.986, 2.881, 12.643], [3.39, 9.442, 14.779], [4.164, 6.978, 14.472], [4.158, 0.877, 14.106], [8.793, 2.847, 11.934], [1.261, 7.007, 17.813], [9.38, 8.001, 16.775], [8.595, 5.702, 15.519], [1.284, 9.016, 13.514], [5.284, 4.647, 15.618], [4.543, 9.158, 19.048], [4.077, 3.326, 16.358], [6.23, 0.821, 20.034], [6.701, 5.326, 13.525], [8.333, 6.204, 13.801]]}, "structure_after_r2SCAN": {"cell_angstrom": [10.5, 10.5, 29.0], "elements": "O O O O Si O O Si Si Si O O Si O O O O Si Si O O O O O Si Si O Si O O O O O Si Si Si O Si Si Si Si O O O O O O Si O O O O O O O O O O Si Si Si O O Si O O Si O O O Si O O O Hf O O Hf O O O Hf O O Hf O Hf Hf O O O O Hf Hf Hf O O O Hf Hf O O O O O O O Hf Hf Hf Hf O O Hf Hf O O O O Hf O O Hf Hf O Hf O Hf O O O Hf O O O O O O Hf O O O O O O O Tb Ti O Ti O O O O Tb Tb O O O Tb O O Ti O O Ti", "tags": "0100101111100111011011101001101010000000011100100110101000010000011011102121121212222122211211122112222222111111122211111211211212121212222212111111111111111111111111", "positions_angstrom": [[6.782, 2.084, 7.478], [8.427, 8.825, 10.631], [2.41, 1.189, 8.276], [6.141, 0.869, 5.238], [3.929, 6.64, 12.832], [6.708, 7.78, 6.507], [5.457, 8.851, 9.935], [1.581, 1.638, 12.16], [10.202, 5.026, 9.794], [9.32, 9.956, 11.376], [2.33, 0.474, 12.991], [4.824, 8.987, 5.359], [7.979, 6.825, 6.925], [8.441, -0.058, 12.669], [4.628, 6.294, 9.646], [0.989, 4.884, 10.798], [10.348, 5.186, 8.16], [2.436, 0.406, 9.684], [8.452, 7.411, 9.847], [9.706, 1.882, 7.881], [1.407, 1.22, 10.594], [7.42, 7.778, 14.008], [9.677, 6.52, 10.341], [5.014, 4.557, 7.675], [5.275, 10.291, 10.67], [10.426, 5.354, 6.545], [1.465, 5.712, 6.093], [8.552, 9.062, 17.177], [2.12, 9.361, 9.314], [2.702, 5.34, 8.371], [9.119, 3.888, 10.081], [10.083, 3.88, 5.988], [0.192, 2.068, 12.787], [9.359, 0.531, 8.715], [7.016, 2.098, 5.865], [4.957, 0.007, 5.967], [5.346, 5.989, 5.417], [6.513, 0.741, 8.335], [1.21, 9.049, 7.999], [5.143, 7.518, 6.026], [9.977, 2.309, 6.334], [7.05, 6.74, 10.306], [1.895, 7.653, 15.262], [2.416, 7.168, 12.562], [9.336, 6.486, 6.049], [7.905, 10.429, 8.354], [3.798, 0.386, 10.529], [2.366, 6.455, 7.244], [0.948, 1.643, 5.999], [2.556, 2.946, 12.16], [6.162, 0.927, 9.904], [7.331, 5.355, 7.114], [5.079, 7.374, 11.983], [8.602, 1.874, 5.525], [4.142, 3.763, 10.147], [1.222, 7.476, 7.789], [6.362, 3.542, 5.465], [3.753, 7.246, 6.89], [2.174, 0.802, 6.679], [5.556, 7.312, 10.437], [5.979, 4.816, 6.395], [10.334, 9.829, 8.274], [5.356, 10.391, 7.564], [4.13, 4.898, 8.992], [1.809, 9.721, 6.651], [3.87, 5.077, 12.479], [3.936, 3.628, 11.76], [3.577, 0.885, 5.859], [9.302, 0.775, 10.347], [5.602, 10.163, 12.246], [3.489, 7.914, 15.38], [8.545, 7.534, 8.245], [8.042, 5.517, 21.796], [6.445, 3.783, 19.726], [2.79, 6.636, 22.093], [1.804, 9.752, 18.634], [6.506, 10.384, 14.706], [9.792, 1.384, 22.094], [0.246, 9.446, 11.754], [8.04, 8.043, 21.604], [7.446, 5.496, 17.566], [4.54, 4.052, 23.193], [4.532, 2.796, 21.61], [6.291, 8.009, 23.556], [2.79, 1.387, 22.094], [9.744, 1.381, 19.901], [6.292, 6.635, 22.088], [4.54, 9.301, 23.19], [2.793, 5.202, 23.622], [7.64, 2.324, 17.331], [0.238, 4.805, 17.178], [1.037, 8.042, 21.606], [7.864, 1.482, 15.551], [0.379, 6.553, 16.049], [3.074, 8.272, 18.596], [6.294, 5.2, 23.616], [1.039, 2.793, 21.611], [2.613, 4.311, 19.446], [1.335, 3.211, 15.956], [6.292, 1.385, 22.092], [9.791, 2.757, 23.564], [2.788, 8.009, 23.562], [6.291, -0.051, 23.619], [2.792, -0.049, 23.62], [4.54, 0.27, 21.8], [8.04, 2.793, 21.608], [2.642, 6.886, 19.946], [4.174, 3.199, 19.618], [7.776, 5.383, 19.57], [1.165, 5.672, 19.246], [7.874, 2.141, 19.432], [8.553, 9.554, 18.718], [9.601, 2.71, 15.656], [1.04, 9.298, 23.191], [8.041, 9.297, 23.189], [9.792, -0.052, 23.621], [4.675, 2.619, 17.81], [2.906, 1.621, 19.95], [7.698, 2.663, 13.779], [0.844, 5.574, 12.735], [1.137, 2.026, 17.538], [8.041, 0.268, 21.802], [1.154, 1.02, 19.185], [6.679, 9.012, 19.432], [9.79, 8.006, 23.559], [8.831, 4.079, 16.976], [4.15, 7.632, 16.8], [8.042, 4.051, 23.189], [6.566, 6.968, 19.881], [9.79, 5.2, 23.618], [2.859, 4.328, 16.597], [1.042, 4.049, 23.195], [8.723, 10.317, 16.143], [6.29, 2.76, 23.56], [9.026, 3.836, 18.929], [1.042, 0.266, 21.801], [1.043, 5.515, 21.802], [2.79, 2.76, 23.566], [9.793, 6.634, 22.089], [4.532, 8.045, 21.606], [9.463, 4.861, 12.709], [4.54, 5.519, 21.801], [9.754, 6.158, 19.9], [1.118, 4.876, 14.554], [7.01, 8.427, 17.253], [3.006, 2.229, 15.215], [6.35, 6.69, 16.052], [7.027, 9.454, 13.37], [5.715, 2.194, 15.198], [6.177, 3.67, 13.952], [10.302, 7.117, 13.637], [5.113, 2.832, 12.552], [3.582, 9.356, 14.675], [4.336, 6.885, 14.389], [4.337, 0.821, 14.051], [8.927, 2.795, 11.894], [1.503, 6.938, 17.712], [9.598, 7.934, 16.644], [8.795, 5.625, 15.396], [1.423, 8.981, 13.456], [5.516, 4.614, 15.49], [4.818, 9.111, 18.925], [4.297, 3.305, 16.237], [6.511, 0.768, 19.902], [6.916, 5.242, 13.351], [8.532, 6.131, 13.702]]}, "notes_on_the_results": {"known_limit": "Where our DFT code holds a lanthanide's 4f shell in the core, it uses pslibrary's PAW files with an added f projector. That projector was set by agreement with VASP, so a repeat in VASP isn't wholly independent. "}, "run_times": ["melt and quench of 2 cells with the learned potential PET-MAD, 64 runs (166 atoms): 2,041 to 7,983 s each on 4 vCPUs (AMD EPYC, Intel Xeon).", "r²SCAN relaxation in our DFT code, 128 runs (166 atoms): 125 to 1,268 s each on 16 vCPUs (AMD EPYC, Intel Xeon).", "HSE06 single point in our DFT code, 4 runs (166 atoms): 578 to 921 s each on 16 vCPUs (AMD EPYC, Intel Xeon)."]}